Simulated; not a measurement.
{"formula": "HoCrO3", "space_group": "Pnma", "property": "magnetic ordering temperature, exchange couplings and magnons", "method": {"name": "r²SCAN+U (U = 1 eV on Cr) fit to collinear orders' energies, with a classical Monte Carlo", "program": "Our DFT code and UppASD 6.0.2", "known_error": "On oxides and fluorides with a U it was mostly too low, and came within a quarter of the measured ordering temperature for 7 of 9 in our first test but only 1 of 11 in a second, where it gave 0.1 to 2 times the measured one, and it was far too high for a ferromagnetic iodide."}, "notes": ["The couplings are from the energies of collinear orders, with the relaxed crystal held. 20 runs were made, in cells of up to 40 atoms. The k-meshes have 24 to 54 points.", "The magnons are from linear spin-wave theory without anisotropy.", "The Curie–Weiss temperature is much rougher than an ordering temperature, and can have the wrong sign where couplings compete.", "A coupling's neighbours are the number of such pairs that an atom of its first site has, on average.", "With the same couplings, quantum spins S would have mean-field and Curie–Weiss temperatures (S + 1)/S times as large as these classical ones.", "With a U the couplings and magnons may still be too strong. Classical spins order too low, which can hide that in the temperature.", "The remaining notes are on the crystal's structure and ground state.", "Ho is calculated as trivalent, with its 4f electrons held in the core, so their moment and levels are left out. Its PAW file is pslibrary's, regenerated with an added f projector that was set by agreement with VASP.", "In our tests on oxides, the gap in r²SCAN with a U missed measured ones by 0.5 eV on average, and was about as often too wide as too narrow.", "r²SCAN+U can choose the wrong magnetic order, or give one to a crystal that really has none."], "caution": "The crystal's structure or ground state is in some doubt; see the notes after the results.", "values": {"neel_temperature_without_4f_moments_K": 66, "mean_field_temperature_without_4f_moments_K": 92, "curie_weiss_temperature_without_4f_moments_K": -96, "model_keeps_the_order": true, "magnon_bandwidth_meV": 17, "fastest_magnon_speed_km_per_s": 5.7, "mean_spins_with_what_they_induce_μB": {"Cr": 3.0}, "chief_couplings": [{"pair": "Cr–Cr", "distance_Å": 3.76, "neighbours": 2, "spins": "opposed", "J_meV": -3.06}, {"pair": "Cr–Cr", "distance_Å": 3.8, "neighbours": 4, "spins": "opposed", "J_meV": -4.52}, {"pair": "Cr–Cr", "distance_Å": 5.21, "neighbours": 2, "spins": "parallel", "J_meV": 0.07}, {"pair": "Cr–Cr", "distance_Å": 5.34, "neighbours": 4, "spins": "parallel", "J_meV": -0.14}, {"pair": "Cr–Cr", "distance_Å": 5.34, "neighbours": 4, "spins": "parallel", "J_meV": -0.04}, {"pair": "Cr–Cr", "distance_Å": 5.52, "neighbours": 2, "spins": "parallel", "J_meV": -0.25}, {"pair": "Cr–Cr", "distance_Å": 6.42, "neighbours": 4, "spins": "opposed", "J_meV": -0.02}, {"pair": "Cr–Cr", "distance_Å": 7.51, "neighbours": 2, "spins": "parallel", "J_meV": 0.16}, {"pair": "Cr–Cr", "distance_Å": 7.59, "neighbours": 2, "spins": "parallel", "J_meV": 0.16}]}, "structure": {"cell": {"a": 5.524, "b": 7.515, "c": 5.211}, "sites": [["Ho", "4c", 0.0696, 0.25, 0.4807], ["Cr", "4a", 0, 0, 0], ["O", "4c", 0.462, 0.25, 0.6103], ["O", "8d", 0.1972, 0.556, 0.692]], "relaxed_in": "r²SCAN+U (U = 1 eV on Cr)", "starting_structure": "a calculated one from the Materials Project"}, "measured": ["The measured magnetic order of its Cr atoms is antiferromagnetic, canted, at low temperature (quoted by Kotnana and Jammalamadaka, arXiv:1606.01698, 2016).", "The measured Néel temperature of its Cr atoms is about 142 K, by specific heat, on a polycrystal (Kumar et al., arXiv:1609.00928, 2016).", "A real order can be non-collinear, or repeat over a longer distance than any of the few arrangements that are calculated."], "ground_state": {"method": "r²SCAN+U", "program": "our DFT code", "energy_above_hull_meV_per_atom": 0, "magnetic_order_without_4f_moments": "antiferromagnetic"}, "notes_on_the_results": {"notes": ["They are fitted to E = −Σ J e·e over pairs of unit vectors, so a positive J favours parallel spins. There are 10 couplings, out to 7.6 Å, which take in those of longer bonds. Of the couplings, 1 is too small to tell from none, and taken as none. The fit misses the energies by 0.03 meV per spin, where those energies span 24 meV per spin. The 4f spins of Ho are left out, since those electrons are held in the core. So these results are for the other spins alone. In the real crystal the 4f spins couple to those, which can change the order, its temperature and its magnons, most where the other spins' own couplings are weak.", "All of one atom's couplings add up to: Cr +23.8 meV. In such a sum each counts as positive where it favours this order. In the model, parallel spins lie 24 meV per spin above this order, with the structure held.", "In the model this order is stable against every small turn, so no spiral, canting or other order lies lower.", "The remaining notes are on the crystal's structure and ground state.", "Learned potentials relaxed some other structures of this formula and put them higher, and DFT didn't calculate them, so one may still be lower."]}, "run_times": {"this_property": ["Our DFT code, r²SCAN+U single point, 4 runs (20 atoms, 54 k-points, spin-polarised): 24 to 29 s each on 4 vCPUs (AMD EPYC), summing to 1.8 min.", "Our DFT code, r²SCAN+U single point, 16 runs (40 atoms, spin-polarised): from 11 s (3×3×3 k-mesh) to 35 s (24 k-points) on 16 vCPUs (AMD EPYC), summing to 5.8 min.", "UppASD, classical Heisenberg Monte Carlo temperature scan with the model's ground state and spin waves (4 spins and 52 couplings per cell, supercells of some thousands of spins): 24 s on 16 vCPUs (AMD EPYC).", "Together these used 1.8 vCPU-hours."]}}